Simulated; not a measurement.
{"step": "a step that breaks In2–O216, In6–O100, In13–O90, In24–O174, In42–O81, Hf138–O215, Hf139–O220, Hf149–F251, Hf154–O234, Hf162–O219 and Hf164–F251 and forms In13–O174, In15–O111, In24–O61, In42–O209, Hf138–O227, Hf139–O224, Hf139–F251, Hf141–F251, Hf157–O181 and Hf166–O197, which the search gave in place of Hf–O + HF → Hf–F + H–O", "site": "one of the stack's own Hf–O bonds", "place": "2.0 Å into the amorphous HfO₂ from interface 1, amorphous In₂O₃ under amorphous HfO₂", "stack": "amorphous HfO₂ on amorphous In₂O₃", "model": "The clean cell has 250 atoms and is 11.0 × 11.0 Å in the plane. It repeats 14 Å of amorphous In₂O₃ and 12 Å of amorphous HfO₂, with no vacuum. The periodic stack has 14 Å of amorphous In₂O₃ and 12 Å of amorphous HfO₂, with two abrupt interfaces and no hydrogen. Both glasses were melted and quenched together, with walls to keep their cations from mixing, on the learned potential NEP89, and then annealed on the learned potential PET-MAD, while a restraint kept the layers from polarising along the normal. This one was chosen from 8 that r²SCAN relaxed, by their energies, gaps, built-in fields and odd coordinations. r²SCAN aged it by keeping whichever of 420 local disturbances lowered it without ordering the glass further, and relaxed its atoms and its period at a fixed area. It is one model of many possible local structures.", "method": "Plane-wave PAW DFT in our DFT code, with waves that fade out about a cutoff of 510 eV and end at 561, the one k-point (¼, ¼, ¼) and 0.01 eV of Gaussian smearing. A model of springs sketched routes for this step, with its possible partners and the sides from which they meet. PET-MAD and another learned potential followed those, and proposed 2 routes. The meta-GGA r²SCAN took a single point at each one's top, and relaxed the ends of each, with all atoms free in a fixed lattice. It ran a climbing-image nudged elastic band of five inner images on 2 of them, and the one with about the lowest top is given, with a preference for the named bonds and for low ends. That path dipped under an end, so it was run again from the dip. The screened hybrid HSE06 then relaxed that route's ends and band again. The values in the double range-separated hybrid HISS are single points on HSE06's structures. The values in r²SCAN+rVV10 and the GGA RPBE are single points on r²SCAN's structures. The periodic images of each stage's fitted dipole are removed by this study's own model of layered dielectrics. Every functional's start, top and end were solved with a search for lower electronic states. This is one step at one site of one model, and another mechanism can be lower. The energies have no vibrations, tunnelling or temperature.", "known_errors": "Against 10 measured activation energies of H₂'s reaction with dangling bonds and of the H's loss, with zero-point terms, HSE06 was 0.35 eV off on average (16% of their size). That missed our marks, but beat predicting no change between like cases. The others' mean misses were: HISS 0.36 eV (17%), r²SCAN 0.39 eV (18%). At the Si and Ge of a channel, its barriers counted from H₂ in the gas were on average 0.33 eV too low (21%), and its energies to free an H atom 0.48 eV too high (18%). Some of the measured barriers count from H₂ dissolved in the oxide, which could move that first error by 0.1 eV (6%) either way. Those are all in Si, SiGe, SiC or SiO₂, and no other material's, passivant's or step's energy was checked. In 162 cases drawn at random, a wider search from another seed found a top over 0.1 eV lower in r²SCAN for 11, by up to 1.05 eV (65% of its barrier). In 124 cases, VASP's r²SCAN barrier on the same structures differed by 0.01 eV on average (0.9%).", "notes": ["The path was begun for the named step, so a more direct one between these ends can be much lower.", "In HSE06 and r²SCAN the step between the relaxed ends differs from its name, as F251–H252 is parted at both ends and O197–H252 is bonded at both ends.", "In HSE06 and r²SCAN an atom over 5 Å away moves by over 0.4 Å between the ends, so the energies may include a change in the stack itself.", "The two paths differ in whether In2–O216, In13–O90, Hf154–O234, O129–Hf131 and Hf169–O183 change, so some of the functionals' spread may come from that."], "conventions": "The reaction energy is the end's less the start's. Each is this route's own local minimum, with the reactants or the products side by side, and their lowest form can lie well under it. Atoms keep their numbers in the clean stack, but for added ones and the site's own H, which follow those, and z runs across the layers. Each near atom is given in one periodic image, so a bond may cross the cell's edge. An IAO charge is an atom's charge in our DFT code's intrinsic atomic orbitals.", "bonds_in_HSE06": {"broken": ["In2–O216", "In6–O100", "In13–O90", "In24–O174", "In42–O81", "Hf138–O215", "Hf139–O220", "Hf149–F251", "Hf154–O234", "Hf162–O219", "Hf164–F251"], "formed": ["In13–O174", "In15–O111", "In24–O61", "In42–O209", "Hf138–O227", "Hf139–O224", "Hf139–F251", "Hf141–F251", "Hf157–O181", "Hf166–O197"]}, "barrier_eV": {"HSE06": 1.43, "HISS": 1.48, "r²SCAN": 1.42, "r²SCAN+rVV10": 1.41, "RPBE": 1.43}, "reverse_barrier_eV": {"HSE06": 0.8, "HISS": 0.81, "r²SCAN": 0.84, "r²SCAN+rVV10": 0.87, "RPBE": 1.02}, "reaction_energy_eV": {"HSE06": 0.63, "HISS": 0.67, "r²SCAN": 0.58, "r²SCAN+rVV10": 0.54, "RPBE": 0.41}, "eV over the neutral site alone and HF in the gas": {"start": {"HSE06": -0.87, "HISS": -1.16, "r²SCAN": -1.09, "r²SCAN+rVV10": -1.29, "RPBE": 0.1}, "top": {"HSE06": 0.56, "HISS": 0.32, "r²SCAN": 0.33, "r²SCAN+rVV10": 0.12, "RPBE": 1.53}, "end": {"HSE06": -0.24, "HISS": -0.49, "r²SCAN": -0.51, "r²SCAN+rVV10": -0.75, "RPBE": 0.51}}, "agreement_of_the_functionals": {"spread_of_the_barrier": "0.07 eV, or 5% of HSE06's barrier", "all_give_the_reaction_energy_one_sign": true}, "paths": {"HSE06": {"distance_along_it_angstrom": [0.0, 1.63, 3.5, 5.27, 7.19, 8.97, 10.81], "uncorrected_energy_eV": [0.0, 0.4, 0.58, 0.93, 1.43, 0.63, 0.62], "lengths_angstrom": {"In2–O216": [2.43, 2.49, 2.77, 2.86, 2.89, 2.84, 2.81], "In6–O100": [2.47, 2.54, 2.79, 2.85, 2.87, 2.88, 2.85], "In13–O90": [2.25, 2.33, 2.79, 2.62, 2.38, 2.34, 2.73], "In13–O174": [3.03, 2.75, 2.27, 2.25, 2.11, 2.07, 2.15], "In15–O111": [2.73, 2.7, 2.43, 2.37, 2.37, 2.35, 2.36], "In24–O61": [2.89, 2.97, 2.5, 2.41, 2.37, 2.2, 2.28], "In24–O174": [2.22, 2.23, 2.48, 2.55, 2.82, 2.89, 2.77], "In42–O81": [2.26, 2.34, 2.55, 2.64, 2.66, 2.65, 2.66], "In42–O209": [2.83, 2.74, 2.54, 2.47, 2.45, 2.43, 2.44], "Hf138–O215": [2.68, 2.83, 3.15, 3.21, 3.22, 3.22, 3.21], "Hf138–O227": [3.1, 3.01, 2.78, 2.72, 2.7, 2.68, 2.72], "Hf139–O220": [2.29, 2.3, 2.87, 3.6, 3.42, 3.48, 3.75], "Hf139–O224": [3.42, 3.46, 3.17, 2.31, 2.37, 2.31, 2.21], "Hf139–F251": [4.14, 3.76, 3.84, 2.79, 2.12, 2.05, 2.23], "Hf141–O197": [2.13, 2.14, 2.13, 2.2, 2.2, 2.04, 2.16], "Hf141–F251": [3.53, 2.05, 2.03, 2.02, 2.07, 2.07, 2.04], "Hf149–F251": [2.08, 2.99, 3.4, 3.07, 3.24, 3.44, 3.13], "Hf154–O234": [2.63, 2.74, 2.93, 2.95, 2.96, 2.94, 2.95], "Hf157–O181": [3.24, 3.18, 2.43, 2.35, 2.36, 2.38, 2.35], "Hf162–O219": [2.31, 2.47, 2.81, 2.92, 2.89, 2.89, 2.94], "Hf164–F251": [2.27, 3.14, 3.11, 3.53, 4.4, 4.55, 3.89], "Hf166–O197": [3.25, 3.16, 2.97, 2.44, 2.14, 2.18, 2.26], "F251–H252": [2.59, 2.35, 2.56, 2.05, 1.77, 2.48, 3.13]}}, "r²SCAN": {"distance_along_it_angstrom": [0.0, 1.63, 3.54, 5.26, 7.09, 8.64, 9.99], "uncorrected_energy_eV": [0.0, 0.39, 0.67, 0.91, 1.41, 0.7, 0.57], "lengths_angstrom": {"In6–O100": [2.43, 2.48, 2.69, 2.76, 2.78, 2.8, 2.77], "In13–O174": [3.04, 2.79, 2.63, 2.32, 2.12, 2.11, 2.24], "In15–O111": [2.68, 2.68, 2.41, 2.38, 2.37, 2.34, 2.35], "In24–O61": [2.91, 3.01, 2.53, 2.45, 2.36, 2.25, 2.29], "In24–O174": [2.22, 2.22, 2.37, 2.49, 2.82, 2.75, 2.64], "In42–O81": [2.26, 2.34, 2.49, 2.6, 2.61, 2.61, 2.59], "In42–O209": [2.82, 2.73, 2.58, 2.5, 2.47, 2.45, 2.49], "O129–Hf131": [3.07, 3.0, 2.9, 2.89, 3.21, 3.09, 2.76], "Hf138–O215": [2.59, 2.72, 3.05, 3.13, 3.14, 3.14, 3.12], "Hf138–O227": [3.08, 2.99, 2.78, 2.71, 2.68, 2.67, 2.72], "Hf139–O220": [2.32, 2.33, 3.11, 3.69, 3.45, 3.62, 3.8], "Hf139–O224": [3.43, 3.46, 3.03, 2.3, 2.56, 2.36, 2.18], "Hf139–F251": [4.12, 3.75, 3.71, 2.56, 2.1, 2.1, 2.32], "Hf141–O197": [2.13, 2.14, 2.13, 2.23, 2.18, 2.04, 2.16], "Hf141–F251": [3.49, 2.05, 2.03, 2.04, 2.07, 2.06, 2.02], "Hf149–F251": [2.09, 2.99, 3.33, 3.02, 3.19, 3.28, 3.17], "Hf157–O181": [3.23, 3.16, 2.46, 2.35, 2.37, 2.37, 2.34], "Hf162–O219": [2.32, 2.46, 2.77, 2.89, 2.83, 2.87, 2.95], "Hf164–F251": [2.26, 3.13, 3.09, 3.65, 4.38, 4.24, 3.79], "Hf166–O197": [3.23, 3.13, 2.85, 2.36, 2.15, 2.12, 2.23], "Hf169–O183": [3.36, 3.27, 2.93, 2.74, 3.07, 2.76, 2.4], "F251–H252": [2.56, 2.37, 2.46, 1.98, 1.84, 2.76, 3.14]}}}, "rates": {"about": "Estimates as (kT/h) exp(−barrier/kT), with any zero-point term above, and with no entropy or tunnelling. They are for atoms that already lie as at that end, so the supply of a reactant isn't in them. A barrier under 0.15 eV has none, nor has a path with no top between its ends, or an end that is held or that lies over a dip. The isotope ratio is from the harmonic partition functions of the modes above. An error of 0.1 eV is a factor of 18 at 125 °C, and of 6 at 400 °C.", "forward at 125 °C": {"log10_per_second": {"HSE06": -5.2, "HISS": -5.8, "r²SCAN": -5.1, "r²SCAN+rVV10": -4.9, "RPBE": -5.2}, "spread_in_decades": 0.9}, "forward at 400 °C": {"log10_per_second": {"HSE06": 2.4, "HISS": 2.1, "r²SCAN": 2.5, "r²SCAN+rVV10": 2.6, "RPBE": 2.4}, "spread_in_decades": 0.5}, "reverse at 125 °C": {"log10_per_second": {"HSE06": 2.8, "HISS": 2.7, "r²SCAN": 2.3, "r²SCAN+rVV10": 1.9, "RPBE": 0.0}, "spread_in_decades": 2.8}, "reverse at 400 °C": {"log10_per_second": {"HSE06": 7.2, "HISS": 7.1, "r²SCAN": 6.9, "r²SCAN+rVV10": 6.6, "RPBE": 5.5}, "spread_in_decades": 1.7}}, "electrons_in_HSE06": {"gap of amorphous In₂O₃, eV": 2.04, "start": {"iao_charges": {"F251": -0.53, "H252": 0.37, "Hf141": 1.6, "O197": -0.73}}, "top": {"iao_charges": {"F251": -0.47, "H252": 0.35, "Hf141": 1.57, "O197": -0.72}}, "end": {"iao_charges": {"F251": -0.49, "H252": 0.37, "Hf141": 1.55, "O197": -0.72}}}, "ends_in_HSE06": {"start": [{"atom": "F251", "bonds_angstrom": {"Hf149": 2.083, "Hf164": 2.267}, "bond_angles_degrees": [108.4]}, {"atom": "H252", "bonds_angstrom": {"O197": 0.98}}, {"atom": "Hf141", "bonds_angstrom": {"O183": 2.021, "O245": 2.047, "O201": 2.074, "O197": 2.125, "O250": 2.141, "O188": 2.268}}, {"atom": "O197", "bonds_angstrom": {"H252": 0.98, "Hf139": 2.094, "Hf141": 2.125}, "bond_angles_degrees": [105.8, 116.6, 116.8]}], "end": [{"atom": "F251", "bonds_angstrom": {"Hf141": 2.043, "Hf139": 2.228}, "bond_angles_degrees": [101.8]}, {"atom": "H252", "bonds_angstrom": {"O197": 0.964}}, {"atom": "Hf141", "bonds_angstrom": {"O183": 2.036, "F251": 2.043, "O245": 2.09, "O201": 2.118, "O250": 2.149, "O197": 2.164, "O188": 2.199}}, {"atom": "O197", "bonds_angstrom": {"H252": 0.964, "Hf141": 2.164, "Hf166": 2.256, "Hf139": 2.37}, "bond_angles_degrees": [89.8, 93.9, 100.0, 109.5, 111.1, 148.9]}]}, "near_atoms_in_HSE06_angstrom": {"start": {"H252": [-1.29, -0.03, 0.65], "O197": [-0.74, -0.5, 0.0], "F251": [-2.34, -1.36, 2.61], "Hf141": [0.61, -1.95, 0.77], "Hf166": [1.76, 1.29, 1.07], "O107": [-0.51, -0.16, -2.57], "Hf139": [-2.04, -1.13, -1.51], "O183": [0.84, -0.34, 1.97], "O68": [0.54, 2.5, -0.32], "O204": [-0.01, 2.14, 2.06], "O224": [-2.59, 1.08, 1.04], "In24": [0.84, 1.36, -2.16], "O250": [0.06, -2.74, -1.14], "O174": [2.21, 0.35, -0.73], "Hf145": [-1.46, 2.86, 0.82], "O201": [2.64, -2.34, 0.64], "O243": [-3.22, -1.51, 0.23], "O245": [-0.71, -3.49, 1.05], "O59": [-0.45, -0.86, 4.15], "In29": [1.22, -3.14, -2.83], "O102": [3.01, -2.19, -2.2], "Hf149": [-3.97, -0.31, 1.85], "O188": [1.17, -3.12, 2.63], "O61": [0.4, 1.03, -5.0], "O95": [-3.61, 0.24, 3.96], "In13": [4.16, 2.12, -2.22], "O220": [-2.76, -1.5, -3.65], "Hf144": [2.94, -4.05, 1.73], "Hf164": [-2.37, -1.19, 4.87], "O219": [-3.24, -2.84, 4.41], "O111": [-0.67, -1.3, -6.49], "Hf157": [-0.95, 3.13, 5.76], "In15": [2.0, -1.84, -6.48], "O90": [-5.35, 3.7, -2.8], "Hf162": [-2.35, -4.9, 4.97], "O181": [0.64, 2.27, 8.45], "O227": [-1.86, -2.44, 8.41], "O81": [-3.93, -3.6, 9.05], "In6": [3.07, -4.01, 9.93], "Hf154": [-4.55, 1.17, 10.1], "In2": [1.87, -5.24, -10.11], "O234": [-5.04, -1.41, 10.09], "Hf138": [-0.63, -3.47, 11.07], "O100": [3.19, -1.77, 10.96], "O215": [1.45, -5.12, 10.78], "In42": [-4.47, -3.18, 11.2], "O216": [1.91, -4.22, -12.31], "O209": [-5.37, -4.19, -12.56]}, "top, those over 0.1 Å from the start": {"H252": [0.0, 0.0, 0.0], "O197": [0.88, -0.26, -0.28], "F251": [-1.06, -1.14, 0.85], "Hf141": [0.78, -2.09, 0.94], "Hf166": [1.89, 1.11, 1.01], "O107": [-0.71, -0.16, -2.31], "Hf139": [-2.1, -0.96, -0.98], "O183": [1.09, -0.54, 2.19], "O68": [0.61, 2.44, -0.4], "O204": [-0.06, 1.82, 1.9], "O224": [-2.52, 0.84, 0.5], "In24": [0.69, 1.42, -2.33], "O250": [0.1, -2.83, -1.01], "O174": [2.95, 0.74, -0.78], "Hf145": [-1.41, 2.73, 0.67], "O201": [2.79, -2.47, 0.7], "O243": [-3.34, -1.73, 0.63], "O245": [-0.57, -3.68, 1.17], "O59": [-0.52, -0.99, 4.06], "In29": [1.18, -2.94, -2.78], "O102": [3.02, -2.05, -2.13], "O188": [1.3, -3.29, 2.75], "O61": [0.19, 1.17, -4.63], "O95": [-3.13, 0.15, 3.65], "In13": [4.04, 2.02, -2.06], "O220": [-2.88, -1.44, -4.28], "Hf144": [3.03, -4.18, 1.79], "Hf164": [-2.33, -1.21, 5.07], "O219": [-3.15, -2.63, 4.12], "O111": [-0.48, -1.16, -6.42], "Hf157": [-0.7, 2.89, 6.01], "In15": [1.84, -1.68, -6.44], "Hf162": [-2.23, -5.22, 5.03], "O181": [0.43, 2.42, 8.03], "O227": [-1.76, -2.46, 8.6], "O81": [-3.85, -3.66, 8.95], "In6": [3.04, -4.22, 9.77], "Hf154": [-4.59, 1.28, 10.06], "In2": [1.89, -5.27, -9.95], "O234": [-5.16, -1.62, 10.12], "Hf138": [-0.91, -3.28, 11.02], "O100": [3.13, -1.66, 11.06], "O215": [1.52, -5.35, 10.65], "In42": [-4.66, -3.17, 11.44], "O216": [1.88, -4.09, -12.59], "O209": [-5.4, -4.07, -12.64]}, "end, those over 0.1 Å from the start": {"H252": [0.66, -0.43, -1.02], "O197": [0.37, -0.29, -0.11], "F251": [-1.17, -1.32, 1.36], "Hf141": [0.69, -2.09, 1.04], "Hf166": [1.75, 1.13, 0.97], "O107": [-0.56, -0.14, -2.37], "Hf139": [-1.84, -0.89, -0.73], "O183": [1.18, -0.51, 2.23], "O68": [0.58, 2.46, -0.46], "O204": [-0.08, 1.84, 1.91], "O224": [-2.47, 0.82, 0.54], "In24": [0.65, 1.57, -2.47], "O250": [0.12, -2.71, -0.93], "O174": [2.65, 0.54, -0.84], "Hf145": [-1.43, 2.72, 0.66], "O201": [2.77, -2.41, 0.76], "O243": [-3.36, -1.64, 0.6], "O245": [-0.57, -3.75, 1.18], "O59": [-0.52, -0.98, 4.08], "In29": [1.21, -2.96, -2.75], "O102": [3.04, -2.07, -2.1], "Hf149": [-4.09, -0.29, 1.85], "O188": [1.27, -3.31, 2.78], "O61": [0.26, 1.25, -4.68], "O95": [-3.16, 0.17, 3.68], "In13": [3.9, 1.95, -1.88], "O220": [-2.85, -1.47, -4.29], "Hf144": [3.02, -4.18, 1.77], "Hf164": [-2.35, -1.2, 5.06], "O219": [-3.2, -2.6, 4.09], "O111": [-0.43, -1.14, -6.39], "Hf157": [-0.73, 2.89, 6.02], "In15": [1.87, -1.67, -6.41], "O90": [-5.33, 3.82, -2.79], "Hf162": [-2.27, -5.22, 5.02], "O181": [0.42, 2.42, 8.02], "O227": [-1.79, -2.45, 8.59], "O81": [-3.87, -3.66, 8.95], "In6": [3.04, -4.2, 9.78], "Hf154": [-4.6, 1.28, 10.05], "In2": [1.94, -5.27, -10.0], "O234": [-5.17, -1.61, 10.11], "Hf138": [-0.91, -3.29, 11.03], "O100": [3.12, -1.66, 11.05], "O215": [1.52, -5.34, 10.65], "In42": [-4.66, -3.16, 11.44], "O216": [1.89, -4.11, -12.55], "O209": [-5.37, -4.05, -12.64]}}, "other_routes_in_r²SCAN": ["Its top lies 0.31 eV over the given one's, and in it O243–H252 also breaks and F251–H252 doesn't change as named."], "run_times": ["r²SCAN relaxation in our DFT code (250 atoms): 114 s on 16 vCPUs (AMD EPYC).", "r²SCAN single point with a search for lower states in our DFT code, 4 runs (250 to 252 atoms): 163 to 226 s each on 32 vCPUs (AMD EPYC, Intel Xeon).", "sketches of the reaction's routes from a model of springs: 2 s on 2 vCPUs (Intel Xeon).", "searches for saddles and their ends with a learned potential, and not DFT (252 atoms): 83 s on one shared H100.", "r²SCAN single point in our DFT code, 2 runs (252 atoms): 70 to 78 s each on 16 vCPUs (AMD EPYC).", "r²SCAN relaxation of a reaction's end in our DFT code, 6 runs (252 atoms): 203 to 417 s each on 16 vCPUs (AMD EPYC, Intel Xeon).", "search of the reaction's routes with the learned potential PET-MAD (252 atoms): 626 s on 16 vCPUs (AMD EPYC).", "r²SCAN elastic band in our DFT code, 3 runs (252 atoms): 846 to 1,275 s each on 32 vCPUs (AMD EPYC).", "HSE06 relaxation in our DFT code (250 atoms): 29 s on one H200.", "HSE06 single point with a search for lower states in our DFT code, 4 runs (250 to 252 atoms): 55 to 58 s each on one H200.", "HSE06 relaxation of a reaction's end in our DFT code, 2 runs (252 atoms): 21 to 22 s each on one H200.", "HSE06 elastic band in our DFT code (252 atoms): 140 s on one H200.", "HISS single point with a search for lower states in our DFT code, 4 runs (250 to 252 atoms): 75 to 83 s each on one H200.", "RPBE single point with a search for lower states in our DFT code, 4 runs (250 to 252 atoms): 93 to 138 s each on 32 vCPUs (AMD EPYC, Intel Xeon).", "r²SCAN+rVV10 single point with a search for lower states in our DFT code, 4 runs (250 to 252 atoms): 111 to 387 s each on 32 vCPUs (AMD EPYC, Intel Xeon)."]}